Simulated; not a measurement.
{"formula": "CsH2F3", "space_group": "P2_12_12_1", "property": "piezoelectric response", "method": {"name": "r²SCAN, from the Berry phases and stresses of strained cells, the Born charges and the vibrations at Γ, at 0 K", "program": "dft", "known_error": "In our tests of r²SCAN on three crystals like wurtzite, d₃₃ was 2 to 20% from the measured one, and a soft crystal's coefficients, or those whose electrons' and atoms' parts largely cancel, can be much further off."}, "notes": ["The H nuclei's zero-point motion is left out, and can change the response greatly where a hydrogen bond is short or a group of atoms turns easily.", "The coefficients are the independent ones of one domain, in Voigt's notation, with x along a and y in the plane of a and b. e is for a held strain, and d for a free crystal. Both change sign in the inverted crystal.", "The remaining notes are on the crystal's structure and ground state.", "The gap of a halide in r²SCAN is typically 25 to 35% too narrow, by our tests."], "caution": "Some of these results are doubtful; see the notes after them.", "values": {"largest_longitudinal_e_C_per_m2": 0.0, "largest_longitudinal_d_pC_per_N": 0.3, "largest_shear_d_pC_per_N": 6.5, "size_of_hydrostatic_d_pC_per_N": 0.0, "largest_longitudinal_g_mV_m_per_N": null, "largest_thickness_coupling_k2_percent": 0.0, "largest_shear_thickness_coupling_k2_percent": 0.1, "largest_clamped_film_e31f_C_per_m2": 0.02, "largest_harvesting_figure_GPa": 0.01, "e_C_per_m2": {"e14": 0.02, "e25": -0.01, "e36": -0.01}, "d_pC_per_N": null, "elastic_constants_GPa": {"C11": 28.1, "C12": 12.9, "C13": 13.8, "C22": 15.0, "C23": 4.4, "C33": 11.4, "C44": 3.4, "C55": 4.5, "C66": 4.2}}, "structure": {"cell": {"a": 7.399, "b": 9.014, "c": 11.399}, "sites": [["Cs", "4a", 0.0182, 0.1446, 0.3898], ["Cs", "4a", 0.0228, 0.2159, 0.8407], ["H", "4a", 0.0229, 0.235, 0.1158], ["H", "4a", 0.038, 0.4105, 0.5589], ["H", "4a", 0.2034, 0.4795, 0.3811], ["H", "4a", 0.2122, 0.0036, 0.1281], ["F", "4a", 0.0643, 0.8725, 0.8896], ["F", "4a", 0.077, 0.8086, 0.4005], ["F", "4a", 0.1587, 0.1446, 0.1373], ["F", "4a", 0.1724, 0.4624, 0.4972], ["F", "4a", 0.236, 0.0993, 0.6257], ["F", "4a", 0.236, 0.4888, 0.2963]], "relaxed_in": "r²SCAN", "starting_structure": "a calculated one from the Materials Project"}, "ground_state": {"method": "r²SCAN", "program": "dft", "energy_above_hull_meV_per_atom": 0, "magnetic_order": "none"}, "notes_on_the_results": {"notes": ["Strain coefficients, for a free crystal, as calculated but too unsure to count: d₁₄ = 6.5, d₂₅ = −2.5 and d₃₆ = −2.2 pC/N.", "The longitudinal e is largest in size along (x, y, z) = (0.58, 0.58, 0.58), at 0.00 C/m². Of that, +0.01 comes from the electrons with the atoms held, and −0.01 from the atoms' shifts.", "A plate's most nearly longitudinal thickness vibration has a coupling k² of under 0.1%, however the plate is cut. A shear thickness vibration's k² is up to 0.1%, with the normal along (x, y, z) = (0.52, 0.59, 0.61). Its motion is along (x, y, z) = (−0.66, 0.28, 0.70), with an e of 0.01 C/m² in size and a stiffness at zero field of 2.4 GPa. The static permittivity along that normal is 5.7.", "In a film that its substrate holds in the plane, the transverse coefficient e₃₁,f, which is the charge on its faces for a stretch in the plane, is up to 0.02 C/m² in size, with the film's normal along (x, y, z) = (0.89, 0.32, 0.32). The harvesting figure e₃₁,f²/ε is under 0.1 GPa.", "The strain coefficients d are too unsure to count one by one, since together they would change by more than a quarter with C₁₁, C₂₂, … C₆₆ each 1 GPa stiffer and the vibrations stiffer by their likely error. Most of that change comes from the vibrations, the lowest of which is at 21 cm⁻¹. So stiffened, a plate's largest voltage coefficient g would be 14.7 mV m/N. The largest longitudinal d is less sensitive, and is 0.3 pC/N in size, with the field along (x, y, z) = (0.58, 0.58, 0.58). The largest shear coefficient is less sensitive, and is 6.5 pC/N in size, with the field along a. The crystal isn't polar, so an equal pressure on all sides gives no polarisation.", "No total e here reaches 0.1 C/m², and two programs' values can differ by 0.02 C/m², so e and the figures that follow from it are rough.", "Those oversensitive figures came out as follows: a plate's largest g 6.7 mV m/N.", "The lowest vibration at Γ, at 21 cm⁻¹, is too near zero to tell whether the crystal would distort."]}, "run_times": {"this_property": ["r²SCAN DFPT Γ-point phonons, permittivity and Born charges with their ground state (48 atoms, 18 k-points): 54 min on 16 vCPUs (Intel Xeon).", "r²SCAN single point with Berry-phase polarisation, 7 runs (48 atoms, 36 k-points): 18 to 38 s each on 16 vCPUs, summing to 3.5 min.", "Together these used 15 vCPU-hours."]}}